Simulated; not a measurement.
{"formula": "RbAgHg2Br6", "space_group": "C2/c", "property": "Bader charges", "method": {"name": "r²SCAN+rVV10, with Bader's analysis of the density", "program": "our DFT code", "known_error": "In our tests on over 100 crystals, our DFT code's and VASP's mean charges of an element differed by 0.01 e in the median, and by about 0.3 e at most, in perchlorates, where our DFT code's match a calculation with all the electrons."}, "notes": ["Sites are numbered by element in the order of the structure's list, and are given only where an element's atoms differ by 0.05 e or more.", "A Bader charge is not an oxidation state: in a salt it's usually smaller, and in an alloy it also counts how the atoms share the space.", "Our own script averages the atoms' charges, and gives any maximum of the density on a bond between two like atoms of a non-metal or metalloid to those atoms.", "The values leave out spin–orbit coupling.", "The remaining notes are on the crystal's structure and ground state.", "r²SCAN+rVV10 puts Cu's and Ag's filled d levels too high, so such a compound's gap is typically 1 to 2 eV too narrow, and can close."], "caution": "The crystal's structure or ground state is in some doubt; see the notes after the results.", "structure": {"cell": {"a": 14.845, "b": 12.376, "c": 8.017, "beta": 110.81}, "sites": [["Rb", "4e", 0, 0.1647, 0.25], ["Ag", "4e", 0, 0.7969, 0.25], ["Hg", "8f", 0.1959, 0.4349, 0.2116], ["Br", "8f", 0.1168, 0.0533, 0.6507], ["Br", "8f", 0.1401, 0.2505, 0.0423], ["Br", "8f", 0.1214, 0.4079, 0.475]], "relaxed_in": "r²SCAN+rVV10", "starting_structure": "a calculated one from the Alexandria database"}, "values": {"mean_charges_e": {"Rb": 0.84, "Ag": 0.5, "Hg": 0.72, "Br": -0.46}, "charges_of_unlike_sites_e": {"Br1": -0.49, "Br2": -0.47, "Br3": -0.42}, "mean_basin_volumes_Å3": {"Rb": 26.7, "Ag": 24.8, "Hg": 26.6, "Br": 38.5}}, "ground_state": {"method": "r²SCAN+rVV10", "program": "our DFT code", "energy_above_hull_meV_per_atom": 78, "magnetic_order": "none"}, "notes_on_the_results": {"notes": ["The basins leave out 2% of the cell, where the density is under 0.001 electrons per bohr³.", "The remaining notes are on the crystal's structure and ground state.", "The crystal's relaxation moved far from the starting structure."]}, "run_times": {"this_property": ["Our DFT code, r²SCAN+rVV10 single point with Bader charges (20 atoms, 60 k-points): 42 s on 16 vCPUs (Intel Xeon)."]}}